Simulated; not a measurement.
{"formula": "SrBi6O4(PO4)4", "space_group": "P-1", "property": "vacancy", "of": {"defect": "O vacancy", "site": ["O", "2i", 0.3226, 0.9057, 0.9011], "charge": 0}, "method": {"name": "r²SCAN supercell, relaxed in a fixed cell", "program": "dft", "known_error": "In 25 pure metals the vacancy's energy was 0.3 eV from the measured one on average and up to 1.1 eV off, and O's in twelve oxides 0.8 eV and up to 1.9; no alloy or metallic compound was checked, and of magnetic compounds only two oxides, whose O vacancies were 0.3 and 0.9 eV too high."}, "notes": ["It is in a supercell of 93 atoms that repeats every 10.1 Å.", "In the compound the chemical potential of O is at most its element's, and wherever it is lower, the vacancy costs less by as much.", "Only the neutral defect was calculated, though in a crystal with a gap a charged one may cost less.", "An element's sites are numbered in the order in which the structure lists them.", "The values leave out spin–orbit coupling.", "The remaining notes are on the crystal's structure and ground state.", "With spin–orbit coupling a gap in r²SCAN is usually too narrow, so it needn't be nearer the real one than the gap without."], "structure": {"cell": {"a": 6.979, "b": 7.625, "c": 9.215, "alpha": 107.25, "beta": 93.22, "gamma": 112.18}, "sites": [["Sr", "1a", 0, 0, 0], ["Bi", "2i", 0.1941, 0.6954, 0.6731], ["Bi", "2i", 0.3322, 0.1262, 0.5102], ["Bi", "2i", 0.4352, 0.7892, 0.0837], ["P", "2i", 0.0475, 0.2684, 0.7581], ["P", "2i", 0.3456, 0.3982, 0.2576], ["O", "2i", 0.0477, 0.7891, 0.4142], ["O", "2i", 0.1228, 0.8269, 0.1556], ["O", "2i", 0.1288, 0.261, 0.2782], ["O", "2i", 0.1493, 0.5005, 0.8333], ["O", "2i", 0.2123, 0.1779, 0.76], ["O", "2i", 0.3226, 0.9057, 0.9011], ["O", "2i", 0.353, 0.3261, 0.0844], ["O", "2i", 0.3737, 0.6196, 0.314], ["O", "2i", 0.4449, 0.9702, 0.6343], ["O", "2i", 0.4805, 0.6218, 0.6457]], "relaxed_in": "r²SCAN", "starting_structure": "a measured one from the Crystallography Open Database"}, "values": {"formation_energy_with_its_atom_put_in_its_element_eV": 3.92, "the_same_with_no_atom_moved_eV": 4.36, "element_as": "O₂ molecules", "change_of_net_moment_muB": 0.0}, "ground_state": {"method": "r²SCAN", "program": "dft", "energy_above_hull_meV_per_atom": 0, "magnetic_order": "none"}, "notes_on_the_results": {"notes": ["Of the sites that DFT relaxed, the cheapest is O6.", "Relaxing moves the nearest atoms: 3 Bi by between 0.27 Å inwards and 0.33 Å outwards. The only distance that shortens by 0.4 Å or more, to under 3.6 Å, is Bi–Bi, from 3.69 to 3.29 Å.", "The crystal's gap in r²SCAN is 4.15 eV, and the vacancy leaves 2.0 electrons in it, about 1.5 eV above the valence band. Its empty levels lie down to about 0.1 eV under the conduction band.", "A learned potential (PET-OMat) gave DFT its first guesses, and found no other low minimum by pushing the atoms around this vacancy. From the undistorted crystal, DFT reached the same energy. Also relaxed: O9, 0.13 eV higher (its largest move is Bi's 0.32 Å and its highest filled level lies about 1.5 eV above the valence band); O10, 0.51 eV higher (its largest move is Bi's 0.44 Å, its shortest new contact is Bi–P at 2.92 Å and its highest filled level lies about 0.7 eV above the valence band); O8, 0.55 eV higher (its largest move is O's 0.30 Å, its shortest new contact is Bi–P at 2.94 Å and its highest filled level lies about 0.9 eV above the valence band); O4, 0.59 eV higher; O1, 0.71 eV higher; O7, 0.75 eV higher; O3, 0.80 eV higher; O5, 0.81 eV higher; O2, 0.86 eV higher.", "The remaining notes are on the crystal's structure and ground state.", "Without spin–orbit coupling, a wide gap in r²SCAN of an oxide of Bi is typically within about 10% of the measured edge of absorption."]}, "run_times": {"this_property": ["The learned potential PET-OMat, relaxations of a supercell with a vacancy (92 atoms, 10 defect positions): 4.5 min on 16 vCPUs (AMD EPYC).", "r²SCAN relaxation in a fixed cell, 16 runs (8 k-points): from 32 s (92 atoms, 8 steps) to 2.8 min (92 atoms, 11 steps) on 16 vCPUs, summing to 25 min.", "r²SCAN single point, 44 runs: from 11 s (31 atoms, 36 k-points) to 2.2 min (92 atoms, 8 k-points, spin-polarised) on 16 vCPUs, summing to 50 min.", "Together these used 21 vCPU-hours.", "Its runs, timed or not, include those on the perfect crystal, but not any shared ones behind its element's energy."]}}